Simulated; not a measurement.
{"formula": "Sr3In2", "space_group": "C2/c", "property": "electric field gradients and quadrupole couplings", "method": {"name": "r²SCAN", "program": "dft", "known_error": "In our tests on 74 crystals, 83 quadrupole couplings of various elements lay typically 10% from the measured ones, and within 25% four times in five, though small ones can be far off."}, "notes": ["The gradients are for atoms at rest. Vzz is the tensor's principal value of largest size. A coupling is the size of eQVzz/h, for the isotope's tabulated quadrupole moment Q (Stone, IAEA, INDC(NDS)-0833, 2021). A site's number counts its element's sites in the structure's order.", "Spin–orbit coupling is left out, which can move the gradients at and beside In. In our tests it moved some heavy elements' by next to nothing, and Bi's in Bi₂Se₃ by over half."], "caution": "Some of these results are doubtful; see the notes after them.", "values": {"sites": {"Sr1": {"Vzz_1e21_V_per_m2": -5.62, "asymmetry": 0.34, "isotope": "87Sr", "quadrupole_coupling_size_MHz": 41.4, "highest_NQR_line_MHz": 6.84}, "Sr2": {"Vzz_1e21_V_per_m2": 3.51, "asymmetry": 0.8, "isotope": "87Sr", "quadrupole_coupling_size_MHz": 25.9, "highest_NQR_line_MHz": 4.09}, "In": {"Vzz_1e21_V_per_m2": 6.27, "asymmetry": 0.75, "Vzz_axis": "at 86° to its shortest bond (to In)", "isotope": "115In", "quadrupole_coupling_size_MHz": 117, "highest_NQR_line_MHz": 18.6}}}, "structure": {"cell": {"a": 9.345, "b": 9.085, "c": 9.253, "beta": 109.53}, "sites": [["Sr", "4e", 0, 0.1768, 0.25], ["Sr", "8f", 0.2037, 0.4563, 0.9712], ["In", "8f", 0.0975, 0.2107, 0.6554]], "relaxed_in": "r²SCAN", "starting_structure": "a guess, made by putting other elements into another crystal's structure, and relaxing or resizing it with learned potentials"}, "ground_state": {"method": "r²SCAN", "program": "dft", "energy_above_hull_meV_per_atom": 0, "magnetic_order": "none"}, "notes_on_the_results": {"notes": ["By Löwdin's projections, In's p orbital along the axis of Vzz holds 0.80 electrons, and the two across it 0.84 each on average. These counts move charge from anions to cations, so they compare only between sites with like neighbours, and to about 0.03 electron. In our tests an imbalance of under 0.2 electron followed the gradient poorly.", "At Sr1 and Sr2, a coarser mesh of k-points may change the gradient by up to a quarter, or by 0.04 × 10²¹ V/m² where it is small."]}, "run_times": {"this_property": ["r²SCAN single point with electric field gradients, 2 runs (10 atoms): 22 s (576 k-points) and 43 s (1,215 k-points) on 16 vCPUs (AMD EPYC).", "r²SCAN single point (10 atoms, 300 k-points): 25 s on 16 vCPUs (AMD EPYC).", "Together these used 24 vCPU-minutes."]}}